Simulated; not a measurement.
{"formula": "Cu3MnS4", "space_group": "Pmn2_1", "property": "orbital make-up of the electronic states", "method": {"name": "r²SCAN, with Löwdin's projections of the states", "program": "our DFT code", "known_error": "In our tests on 61 crystals, our DFT code and VASP agreed within 0.05 eV on a centre and 1 point on a share nine times in ten, but another choice of orbitals often changes a share by 10 to 60% of itself, and typically moves a centre by 0.1 eV, or by 0.3 for an early metal's d and 0.7 for a metal's p."}, "notes": ["Our DFT code projects the states on free atoms' orbitals, made orthogonal by Löwdin's method, and our own script averages over energy, so counts and shares are approximate.", "A shell's centre is the mean energy of the middle 80% of its filled states, over all its element's atoms, and its marks are the means around their 10% and 90% points. Its count includes its share of the bonds, so a formally empty shell has one too.", "Energies are from the Fermi level, and states are counted down to −12 eV, or −17 for S 3p. A shell may have gaps between its marks, so its centre is a mean and needn't be a level. Weight in a distant band can pull a mark far out, and the centre too.", "Densities of states are of both spins, and are converged to about 5%, except beside narrow peaks and in dips. Those at the Fermi level are averaged over about 0.1 eV, so beside a steep edge they take in its tail.", "The rest of the states lies in shells that aren't named, such as most elements' outer s, or in no orbital, as between the atoms. Most metals' empty p shells aren't projected on, so their neighbours' counts and shares take in part of that weight.", "The remaining notes are on the crystal's structure and ground state.", "Without a U, r²SCAN can turn an insulating sulfide or selenide with moments into a metal, as r²SCAN did GaV₄S₈ in our tests, though most such metals had no gap in HSE06 either.", "r²SCAN can give a metal moments that are too large, or that the real one lacks, and can choose the wrong order."], "caution": "The crystal's structure or ground state is in some doubt; see the notes after the results.", "values": {"filled_shells": {"Cu 3d": {"electrons_per_atom": 9.6, "centre_eV": -2.63, "lower_mark_eV": -4.5, "upper_mark_eV": -1.1}, "Mn 3d": {"electrons_per_atom": 5.4, "centre_eV": -2.98, "lower_mark_eV": -5.1, "upper_mark_eV": -0.9}, "S 3p": {"electrons_per_atom": 4.8, "centre_eV": -3.73, "lower_mark_eV": -5.7, "upper_mark_eV": -0.7}}, "states_at_the_fermi_level_per_eV_per_atom": 0.42, "mean_states_per_eV_per_atom_in_ranges_from_the_fermi_level": {"−1.5 to 0 eV": 0.84, "−0.3 to 0 eV": 0.48, "0 to 0.3 eV": 0.35, "0 to 1.5 eV": 0.25}, "shares_at_the_fermi_level_percent": {"S 3p": 51, "Cu 3d": 30, "Mn 3d": 14, "the rest": 5}, "states_at_the_fermi_level_per_eV_per_atom_of_its_element": {"Cu 3d": 0.34, "Mn 3d": 0.48, "S 3p": 0.43}}, "structure": {"cell": {"a": 7.421, "b": 6.386, "c": 6.211}, "sites": [["Cu", "2a", 0, 0.1729, 0], ["Cu", "4b", 0.2426, 0.3354, 0.5001], ["Mn", "2a", 0, 0.8304, 0.7329], ["S", "2a", 0, 0.168, 0.635], ["S", "2a", 0, 0.8319, 0.0933], ["S", "4b", 0.2537, 0.664, 0.6358]], "relaxed_in": "r²SCAN", "starting_structure": "a calculated one from the Alexandria database"}, "ground_state": {"method": "r²SCAN", "program": "our DFT code", "energy_above_hull_meV_per_atom": 41, "magnetic_order": "ferromagnetic"}, "notes_on_the_results": {"notes": ["Within 1.5 eV of the Fermi level the density of states, per eV and atom and averaged over about 0.1 eV, is highest (1.10) at −1.40 eV. Within 1.5 eV of the Fermi level it is lowest (0.016) at +1.40 eV.", "The remaining notes are on the crystal's structure and ground state.", "Another structure of this formula, one built by analogy in space group I-42m, lies 26 meV per atom below the crystal."]}, "run_times": {"this_property": ["Our DFT code, r²SCAN single point with density of states (16 atoms, 180 k-points, 1,089-point k-mesh for the density of states, spin-polarised): 4.4 min on 16 vCPUs (Intel Xeon)."]}}